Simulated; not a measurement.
{"material": "amorphous Al₀.₇Mg₀.₃O₀.₉₈N₀.₂₅ on GaN", "family": "amorphous insulators on GaN and silicon carbide", "design": {"channel": "GaN", "host": "Al", "guest": "Mg", "share": 0.3, "nitrogen": 0.2}, "what": "one periodic stack of amorphous Al₀.₇Mg₀.₃O₀.₉₈N₀.₂₅ and GaN(0001), with two interfaces", "formula": "Al42Ga120Mg18H18N136O66", "method": "Quenched from the melt with the learned potential PET-MAD, and partly relaxed in r²SCAN with the channel's inner planes held. The barriers use this stack's line-up, HSE06 edges for the channel, and dielectric-dependent PBE0 edges for the vibrating glass. The channel is two mirrored halves, whose backs are capped with hydrogen and face each other across a gap.", "check_against_measurements": {"summary": "Barriers for holes were compared with 18 photoemission values from three groups, mostly of simple oxides on GaN. A change of insulator within one group's values was 0.63 eV off, against 1.03 eV for predicting no change, but among the metal oxides alone it was hardly better than predicting no change. Barriers for electrons failed the same check (1.6 eV off, no better than no change), and oxynitrides, the interface's own dipole and the other properties are unchecked.", "properties": {"barrier for holes": {"bar": "missed, with an error in a change of 0.63 eV, where 0.5 was allowed and predicting no change gives 1.03", "least_change_taken_as_resolved": "0.65 eV"}}, "failed": {"barrier for electrons": "an error in a change of 1.63 eV, against a bar of 0.50 and 1.60 for predicting no change"}}, "known_limit": "Against 12 measured cases on GaN and SiC, ten of this method's conduction edges were within about 0.8 eV, as often high as low. MgO's was about 3 eV too low, and that of an oxide of Al and Ti 1.5 eV too high. So a change in the barrier for electrons between insulators was no better than predicting none.", "caveats": ["By our own rule, a cell is partly crystallised if its cations' strongest Bragg peak is over half a perfect crystal's. Glassy ones have 0.15 to 0.4 of it, and some lie between.", "The hybrid's gaps of these glasses can miss those of real films by about 2 eV either way. Silica's is 9.9 eV against a measured 8.9 (Afanas'ev and Stesmans, 2000), and MgO's barriers on GaN are 2.3 eV for holes and 0.1 for electrons, against a measured 1.2 and 2.8 (Supardan and colleagues, 2019)."], "against_photoemission": "This very pair wasn't compared. In the check's Al₂O₃ on GaN, the insulator's conduction edge over the channel's valence edge is 0.13 eV above the median of 3 series of measurements (whose values span 0.8 eV), and the barrier for holes is within 0.1 eV of the median of 2 series of measurements (whose values span 0.8 eV). Nitrogen moves the valence edge, and this design may miss by another amount.", "quench_ps": 13.8, "partly_crystallised": false, "strongest_bragg_peak_of_the_cations": 0.396, "barriers_ev": {"electrons": 1.403, "holes": 1.019}, "r2scan_gap_at_one_k_point_ev": 1.382, "largest_force_left_ev_angstrom": 0.067, "structure_from_learned_potential": {"lattice_angstrom": [[9.567, 5.524, 0.0], [-9.567, 5.524, 0.0], [0.0, 0.0, 45.929]], "sites_fractional": [["Ga", 0.999, 0.4907, 0.6137], ["Ga", 0.1696, 0.8229, 0.6109], ["Ga", 0.0041, 0.9945, 0.6087], ["Ga", 0.1679, 0.3296, 0.6135], ["Ga", 0.3307, 0.6633, 0.6106], ["Ga", 0.3317, 0.1591, 0.6092], ["Ga", 0.499, 0.4928, 0.6099], ["Ga", 0.6697, 0.8283, 0.6091], ["Ga", 0.5024, 0.9979, 0.614], ["Ga", 0.6678, 0.3316, 0.6104], ["Ga", 0.8355, 0.6635, 0.6112], ["Ga", 0.8407, 0.1609, 0.6092], ["N", 0.1637, 0.6564, 0.5962], ["N", 0.3366, 0.9931, 0.5979], ["N", 0.1664, 0.1636, 0.5965], ["N", 0.3327, 0.4965, 0.5975], ["N", 0.5021, 0.832, 0.5983], ["N", 0.4972, 0.3266, 0.5957], ["N", 0.6677, 0.6612, 0.5968], ["N", 0.8369, 0.9931, 0.596], ["N", 0.6693, 0.1589, 0.5977], ["N", 0.8378, 0.4993, 0.5969], ["N", 0.0038, 0.8289, 0.5971], ["N", 0.0032, 0.3289, 0.597], ["Ga", 0.1655, 0.6645, 0.5544], ["Ga", 0.3342, 0.9988, 0.5547], ["Ga", 0.1669, 0.1675, 0.5542], ["Ga", 0.3327, 0.4992, 0.5548], ["Ga", 0.4997, 0.8337, 0.5549], ["Ga", 0.5, 0.3328, 0.5539], ["Ga", 0.667, 0.6655, 0.5541], ["Ga", 0.8339, 0.9995, 0.5536], ["Ga", 0.6664, 0.1653, 0.5549], ["Ga", 0.8348, 0.5, 0.5548], ["Ga", 0.0004, 0.8321, 0.5543], ["Ga", 0.0013, 0.3342, 0.5547], ["N", 0.0, 0.5, 0.5404], ["N", 0.1667, 0.8333, 0.5404], ["N", 0.0, 0.0, 0.5404], ["N", 0.1667, 0.3333, 0.5404], ["N", 0.3333, 0.6667, 0.5404], ["N", 0.3333, 0.1667, 0.5404], ["N", 0.5, 0.5, 0.5404], ["N", 0.6667, 0.8333, 0.5404], ["N", 0.5, 0.0, 0.5404], ["N", 0.6667, 0.3333, 0.5404], ["N", 0.8333, 0.6667, 0.5404], ["N", 0.8333, 0.1667, 0.5404], ["Ga", 0.0, 0.5, 0.4978], ["Ga", 0.1667, 0.8333, 0.4978], ["Ga", 0.0, 0.0, 0.4978], ["Ga", 0.1667, 0.3333, 0.4978], ["Ga", 0.3333, 0.6667, 0.4978], ["Ga", 0.3333, 0.1667, 0.4978], ["Ga", 0.5, 0.5, 0.4978], ["Ga", 0.6667, 0.8333, 0.4978], ["Ga", 0.5, 0.0, 0.4978], ["Ga", 0.6667, 0.3333, 0.4978], ["Ga", 0.8333, 0.6667, 0.4978], ["Ga", 0.8333, 0.1667, 0.4978], ["N", 0.1667, 0.6667, 0.4839], ["N", 0.3333, 1.0, 0.4839], ["N", 0.1667, 0.1667, 0.4839], ["N", 0.3333, 0.5, 0.4839], ["N", 0.5, 0.8333, 0.4839], ["N", 0.5, 0.3333, 0.4839], ["N", 0.6667, 0.6667, 0.4839], ["N", 0.8333, 1.0, 0.4839], ["N", 0.6667, 0.1667, 0.4839], ["N", 0.8333, 0.5, 0.4839], ["N", 0.0, 0.8333, 0.4839], ["N", 1.0, 0.3333, 0.4839], ["Ga", 0.1667, 0.6667, 0.4412], ["Ga", 0.3333, 1.0, 0.4412], ["Ga", 0.1667, 0.1667, 0.4412], ["Ga", 0.3333, 0.5, 0.4412], ["Ga", 0.5, 0.8333, 0.4412], ["Ga", 0.5, 0.3333, 0.4412], ["Ga", 0.6667, 0.6667, 0.4412], ["Ga", 0.8333, 1.0, 0.4412], ["Ga", 0.6667, 0.1667, 0.4412], ["Ga", 0.8333, 0.5, 0.4412], ["Ga", 0.0, 0.8333, 0.4412], ["Ga", 1.0, 0.3333, 0.4412], ["N", 0.0, 0.5, 0.4273], ["N", 0.1667, 0.8333, 0.4273], ["N", 0.0, 0.0, 0.4273], ["N", 0.1667, 0.3333, 0.4273], ["N", 0.3333, 0.6667, 0.4273], ["N", 0.3333, 0.1667, 0.4273], ["N", 0.5, 0.5, 0.4273], ["N", 0.6667, 0.8333, 0.4273], ["N", 0.5, 0.0, 0.4273], ["N", 0.6667, 0.3333, 0.4273], ["N", 0.8333, 0.6667, 0.4273], ["N", 0.8333, 0.1667, 0.4273], ["Ga", 0.0, 0.5, 0.3847], ["Ga", 0.1667, 0.8333, 0.3847], ["Ga", 0.0, 0.0, 0.3847], ["Ga", 0.1667, 0.3333, 0.3847], ["Ga", 0.3333, 0.6667, 0.3847], ["Ga", 0.3333, 0.1667, 0.3847], ["Ga", 0.5, 0.5, 0.3847], ["Ga", 0.6667, 0.8333, 0.3847], ["Ga", 0.5, 0.0, 0.3847], ["Ga", 0.6667, 0.3333, 0.3847], ["Ga", 0.8333, 0.6667, 0.3847], ["Ga", 0.8333, 0.1667, 0.3847], ["N", 0.1667, 0.6667, 0.3708], ["N", 0.3333, 1.0, 0.3708], ["N", 0.1667, 0.1667, 0.3708], ["N", 0.3333, 0.5, 0.3708], ["N", 0.5, 0.8333, 0.3708], ["N", 0.5, 0.3333, 0.3708], ["N", 0.6667, 0.6667, 0.3708], ["N", 0.8333, 1.0, 0.3708], ["N", 0.6667, 0.1667, 0.3708], ["N", 0.8333, 0.5, 0.3708], ["N", 0.0, 0.8333, 0.3708], ["N", 1.0, 0.3333, 0.3708], ["H", 0.3333, 1.0, 0.3486], ["H", 0.1667, 0.1667, 0.3486], ["H", 0.3333, 0.5, 0.3486], ["H", 0.5, 0.8333, 0.3486], ["H", 0.6667, 0.6667, 0.3486], ["H", 0.6667, 0.1667, 0.3486], ["H", 0.8333, 0.5, 0.3486], ["H", 0.0, 0.8333, 0.3486], ["H", 1.0, 0.3333, 0.3486], ["Ga", 0.9944, 0.5047, 0.9995], ["Ga", 0.1712, 0.8362, 0.9993], ["Ga", 0.0049, 0.0077, 0.0013], ["Ga", 0.1646, 0.3401, 0.0023], ["Ga", 0.3312, 0.6678, 0.002], ["Ga", 0.334, 0.1693, 0.0039], ["Ga", 0.4983, 0.5005, 0.0012], ["Ga", 0.6678, 0.8339, 0.9985], ["Ga", 0.5053, 0.0029, 0.0008], ["Ga", 0.6638, 0.3382, 0.0025], ["Ga", 0.8366, 0.6744, 0.9995], ["Ga", 0.8368, 0.1723, 0.9962], ["N", 0.1653, 0.6691, 0.0145], ["N", 0.3367, 0.0011, 0.0143], ["N", 0.1683, 0.1741, 0.0154], ["N", 0.3338, 0.5037, 0.0148], ["N", 0.5021, 0.8332, 0.0139], ["N", 0.4976, 0.336, 0.0162], ["N", 0.6678, 0.6682, 0.0134], ["N", 0.8335, 0.0026, 0.0125], ["N", 0.6704, 0.1708, 0.0131], ["N", 0.8315, 0.507, 0.0144], ["N", 0.0052, 0.8396, 0.0136], ["N", 0.995, 0.3374, 0.0144], ["Ga", 0.166, 0.6667, 0.0567], ["Ga", 0.3337, 0.9991, 0.0569], ["Ga", 0.1665, 0.1676, 0.0575], ["Ga", 0.3335, 0.5003, 0.0572], ["Ga", 0.5008, 0.8331, 0.0566], ["Ga", 0.5001, 0.3341, 0.0578], ["Ga", 0.6674, 0.6672, 0.0563], ["Ga", 0.833, 0.0008, 0.0557], ["Ga", 0.6682, 0.1671, 0.0561], ["Ga", 0.8339, 0.5015, 0.0567], ["Ga", 0.0009, 0.834, 0.0564], ["Ga", 0.998, 0.3333, 0.0564], ["N", 0.0, 0.5, 0.0705], ["N", 0.1667, 0.8333, 0.0705], ["N", 0.0, 0.0, 0.0705], ["N", 0.1667, 0.3333, 0.0705], ["N", 0.3333, 0.6667, 0.0705], ["N", 0.3333, 0.1667, 0.0705], ["N", 0.5, 0.5, 0.0705], ["N", 0.6667, 0.8333, 0.0705], ["N", 0.5, 0.0, 0.0705], ["N", 0.6667, 0.3333, 0.0705], ["N", 0.8333, 0.6667, 0.0705], ["N", 0.8333, 0.1667, 0.0705], ["Ga", 0.0, 0.5, 0.1131], ["Ga", 0.1667, 0.8333, 0.1131], ["Ga", 0.0, 0.0, 0.1131], ["Ga", 0.1667, 0.3333, 0.1131], ["Ga", 0.3333, 0.6667, 0.1131], ["Ga", 0.3333, 0.1667, 0.1131], ["Ga", 0.5, 0.5, 0.1131], ["Ga", 0.6667, 0.8333, 0.1131], ["Ga", 0.5, 0.0, 0.1131], ["Ga", 0.6667, 0.3333, 0.1131], ["Ga", 0.8333, 0.6667, 0.1131], ["Ga", 0.8333, 0.1667, 0.1131], ["N", 0.1667, 0.6667, 0.127], ["N", 0.3333, 1.0, 0.127], ["N", 0.1667, 0.1667, 0.127], ["N", 0.3333, 0.5, 0.127], ["N", 0.5, 0.8333, 0.127], ["N", 0.5, 0.3333, 0.127], ["N", 0.6667, 0.6667, 0.127], ["N", 0.8333, 1.0, 0.127], ["N", 0.6667, 0.1667, 0.127], ["N", 0.8333, 0.5, 0.127], ["N", 0.0, 0.8333, 0.127], ["N", 1.0, 0.3333, 0.127], ["Ga", 0.1667, 0.6667, 0.1696], ["Ga", 0.3333, 1.0, 0.1696], ["Ga", 0.1667, 0.1667, 0.1696], ["Ga", 0.3333, 0.5, 0.1696], ["Ga", 0.5, 0.8333, 0.1696], ["Ga", 0.5, 0.3333, 0.1696], ["Ga", 0.6667, 0.6667, 0.1696], ["Ga", 0.8333, 1.0, 0.1696], ["Ga", 0.6667, 0.1667, 0.1696], ["Ga", 0.8333, 0.5, 0.1696], ["Ga", 0.0, 0.8333, 0.1696], ["Ga", 1.0, 0.3333, 0.1696], ["N", 0.0, 0.5, 0.1836], ["N", 0.1667, 0.8333, 0.1836], ["N", 0.0, 0.0, 0.1836], ["N", 0.1667, 0.3333, 0.1836], ["N", 0.3333, 0.6667, 0.1836], ["N", 0.3333, 0.1667, 0.1836], ["N", 0.5, 0.5, 0.1836], ["N", 0.6667, 0.8333, 0.1836], ["N", 0.5, 0.0, 0.1836], ["N", 0.6667, 0.3333, 0.1836], ["N", 0.8333, 0.6667, 0.1836], ["N", 0.8333, 0.1667, 0.1836], ["Ga", 0.0, 0.5, 0.2262], ["Ga", 0.1667, 0.8333, 0.2262], ["Ga", 0.0, 0.0, 0.2262], ["Ga", 0.1667, 0.3333, 0.2262], ["Ga", 0.3333, 0.6667, 0.2262], ["Ga", 0.3333, 0.1667, 0.2262], ["Ga", 0.5, 0.5, 0.2262], ["Ga", 0.6667, 0.8333, 0.2262], ["Ga", 0.5, 0.0, 0.2262], ["Ga", 0.6667, 0.3333, 0.2262], ["Ga", 0.8333, 0.6667, 0.2262], ["Ga", 0.8333, 0.1667, 0.2262], ["N", 0.1667, 0.6667, 0.2401], ["N", 0.3333, 1.0, 0.2401], ["N", 0.1667, 0.1667, 0.2401], ["N", 0.3333, 0.5, 0.2401], ["N", 0.5, 0.8333, 0.2401], ["N", 0.5, 0.3333, 0.2401], ["N", 0.6667, 0.6667, 0.2401], ["N", 0.8333, 1.0, 0.2401], ["N", 0.6667, 0.1667, 0.2401], ["N", 0.8333, 0.5, 0.2401], ["N", 0.0, 0.8333, 0.2401], ["N", 1.0, 0.3333, 0.2401], ["H", 0.3333, 1.0, 0.2623], ["H", 0.1667, 0.1667, 0.2623], ["H", 0.3333, 0.5, 0.2623], ["H", 0.5, 0.8333, 0.2623], ["H", 0.6667, 0.6667, 0.2623], ["H", 0.6667, 0.1667, 0.2623], ["H", 0.8333, 0.5, 0.2623], ["H", 0.0, 0.8333, 0.2623], ["H", 1.0, 0.3333, 0.2623], ["O", 0.2431, 0.2052, 0.8619], ["N", 0.6925, 0.5634, 0.8577], ["O", 0.6708, 0.1791, 0.7024], ["O", 0.2044, 0.0392, 0.9101], ["Mg", 0.8756, 0.6678, 0.7954], ["Mg", 0.795, 0.3546, 0.9406], ["N", 0.1708, 0.3168, 0.6552], ["O", 0.6428, 0.3529, 0.9634], ["O", 0.448, 0.2975, 0.9103], ["O", 0.6834, 0.6833, 0.7984], ["N", 0.6635, 0.3275, 0.6498], ["Al", 0.6277, 0.8121, 0.793], ["Al", 0.682, 0.6591, 0.7554], ["O", 0.8758, 0.7209, 0.9583], ["Mg", 0.125, 0.4768, 0.7346], ["Al", 0.006, 0.1197, 0.7186], ["O", 0.1068, 0.1616, 0.8128], ["Al", 0.2068, 0.9281, 0.7936], ["Mg", 0.9356, 0.9679, 0.815], ["Mg", 0.3466, 0.5138, 0.6701], ["N", 0.8436, 0.1705, 0.9542], ["N", 0.2536, 0.6598, 0.859], ["O", 0.1405, 0.5212, 0.9094], ["N", 0.0676, 0.7115, 0.7039], ["Mg", 0.5056, 0.6356, 0.9376], ["Al", 0.5896, 0.2759, 0.8959], ["Mg", 0.0561, 0.9101, 0.8833], ["Al", 0.2956, 0.6965, 0.785], ["N", 0.5268, 0.5042, 0.7447], ["O", 0.4747, 0.961, 0.8529], ["O", 0.9186, 0.1659, 0.8698], ["O", 0.3426, 0.0582, 0.8179], ["Al", 0.7599, 0.4378, 0.8467], ["Al", 0.0106, 0.6904, 0.943], ["O", 0.4609, 0.7614, 0.8008], ["O", 0.1593, 0.7941, 0.6501], ["O", 0.8377, 0.6748, 0.6524], ["Mg", 0.0011, 0.8943, 0.7544], ["O", 0.144, 0.8218, 0.8604], ["Mg", 0.8242, 0.4946, 0.6657], ["Al", 0.0592, 0.3691, 0.6756], ["Al", 0.3522, 0.8364, 0.9441], ["N", 0.2744, 0.6925, 0.7462], ["O", 0.137, 0.3535, 0.9625], ["O", 0.5414, 0.8986, 0.7102], ["O", 0.2197, 0.3679, 0.7628], ["O", 0.2002, 0.5364, 0.8036], ["O", 0.6919, 0.8378, 0.6503], ["O", 0.1284, 0.2423, 0.9123], ["Al", 0.7673, 0.1287, 0.7896], ["O", 0.6489, 0.3168, 0.7508], ["Al", 0.8426, 0.987, 0.6652], ["Al", 0.0727, 0.6435, 0.8711], ["Mg", 0.6578, 0.6489, 0.6702], ["N", 0.9361, 0.4761, 0.8568], ["O", 0.8999, 0.9286, 0.9112], ["Al", 0.0217, 0.1844, 0.9434], ["N", 0.1858, 0.8476, 0.9563], ["O", 0.6388, 0.1761, 0.8031], ["Al", 0.6677, 0.0631, 0.936], ["O", 0.6866, 0.6607, 0.9117], ["Mg", 0.3095, 0.2156, 0.8225], ["Al", 0.5896, 0.403, 0.7244], ["Al", 0.2199, 0.8106, 0.7291], ["O", 0.9411, 0.2636, 0.7929], ["O", 0.1935, 0.5278, 0.6941], ["Mg", 0.7118, 0.1897, 0.6611], ["Al", 0.5139, 0.1117, 0.8322], ["Al", 0.0756, 0.1854, 0.8519], ["O", 0.4749, 0.4745, 0.9612], ["Mg", 0.0177, 0.3618, 0.8813], ["O", 0.0064, 0.9953, 0.6522], ["O", 0.1864, 0.9108, 0.7554], ["O", 0.7617, 0.9769, 0.8039], ["Al", 0.6231, 0.3297, 0.7881], ["Al", 0.769, 0.27, 0.733], ["Mg", 0.4449, 0.6904, 0.728], ["Al", 0.2625, 0.2136, 0.8991], ["O", 0.0506, 0.0483, 0.9612], ["O", 0.4265, 0.5762, 0.8986], ["Al", 0.4845, 0.3281, 0.9487], ["O", 0.8494, 0.1396, 0.6504], ["O", 0.0236, 0.8687, 0.7997], ["Al", 0.1912, 0.0189, 0.9471], ["Al", 0.7835, 0.5938, 0.8938], ["Mg", 0.4887, 0.3102, 0.6627], ["Al", 0.58, 0.5318, 0.8226], ["O", 0.34, 0.1691, 0.963], ["O", 0.3452, 0.9863, 0.7112], ["O", 0.0048, 0.0795, 0.7565], ["N", 0.4837, 0.3669, 0.802], ["N", 0.9902, 0.5239, 0.958], ["Mg", 0.5136, 0.809, 0.6689], ["Al", 0.7055, 0.9572, 0.7279], ["Al", 0.5745, 0.638, 0.8744], ["O", 0.3115, 0.1516, 0.6495], ["Al", 0.31, 0.6403, 0.8946], ["O", 0.7438, 0.4303, 0.9056], ["Mg", 0.0205, 0.8166, 0.6708], ["O", 0.0069, 0.2749, 0.7099], ["O", 0.9196, 0.4398, 0.736], ["Al", 0.8294, 0.9834, 0.8813], ["O", 0.6205, 0.177, 0.9202], ["N", 0.8574, 0.6873, 0.7525], ["N", 0.4064, 0.8155, 0.9091], ["O", 0.6468, 0.8233, 0.8674], ["O", 0.6666, 0.8041, 0.9583], ["O", 0.4551, 0.2702, 0.7038], ["Al", 0.0764, 0.2288, 0.78], ["Al", 0.5456, 0.9, 0.8824], ["Al", 0.3126, 0.1275, 0.722], ["O", 0.5116, 0.9703, 0.9607], ["O", 0.9614, 0.9781, 0.8564], ["O", 0.6019, 0.2602, 0.857], ["O", 0.1414, 0.3748, 0.8487], ["N", 0.999, 0.479, 0.6554], ["O", 0.4557, 0.5604, 0.8416], ["O", 0.5258, 0.9983, 0.657], ["Al", 0.293, 0.829, 0.8435], ["O", 0.6478, 0.8074, 0.7532], ["Al", 0.1512, 0.6458, 0.671], ["O", 0.6977, 0.0013, 0.9034], ["Al", 0.7969, 0.8009, 0.9362], ["O", 0.5093, 0.655, 0.6921], ["Mg", 0.0155, 0.4191, 0.8208], ["Al", 0.3831, 0.3669, 0.7656], ["Al", 0.285, 0.5391, 0.8364], ["Al", 0.9062, 0.5931, 0.7255], ["O", 0.7426, 0.1094, 0.7513], ["O", 0.4982, 0.4875, 0.6501], ["Al", 0.1684, 0.1551, 0.6644], ["O", 0.7445, 0.5099, 0.7039], ["O", 0.3275, 0.1919, 0.757], ["O", 0.1564, 0.111, 0.7032], ["O", 0.2428, 0.7998, 0.806], ["Al", 0.1411, 0.505, 0.9475], ["O", 0.9722, 0.6908, 0.9035], ["O", 0.3275, 0.6753, 0.6511], ["N", 0.8448, 0.9727, 0.7044], ["O", 0.3095, 0.6579, 0.9601], ["Al", 0.5063, 0.0274, 0.6959], ["O", 0.7695, 0.4657, 0.8078]]}, "structure_after_r2scan": {"lattice_angstrom": [[9.567, 5.524, 0.0], [-9.567, 5.524, 0.0], [0.0, 0.0, 45.929]], "sites_fractional": [["Ga", 0.9992, 0.4933, 0.6134], ["Ga", 0.1693, 0.8254, 0.6109], ["Ga", 0.0039, 0.9974, 0.6086], ["Ga", 0.168, 0.3324, 0.6132], ["Ga", 0.3309, 0.6663, 0.6105], ["Ga", 0.3316, 0.1615, 0.6091], ["Ga", 0.4995, 0.4958, 0.6098], ["Ga", 0.6701, 0.8309, 0.609], ["Ga", 0.5025, 0.0003, 0.614], ["Ga", 0.6683, 0.3344, 0.6101], ["Ga", 0.8358, 0.6662, 0.611], ["Ga", 0.8399, 0.1631, 0.6089], ["N", 0.1641, 0.6593, 0.5961], ["N", 0.3365, 0.9955, 0.5979], ["N", 0.1664, 0.1657, 0.5964], ["N", 0.3332, 0.4995, 0.5973], ["N", 0.5027, 0.8346, 0.5981], ["N", 0.4969, 0.329, 0.5956], ["N", 0.6681, 0.6639, 0.5966], ["N", 0.837, 0.9955, 0.5958], ["N", 0.669, 0.161, 0.5974], ["N", 0.8386, 0.5025, 0.5966], ["N", 0.004, 0.8319, 0.597], ["N", 0.003, 0.331, 0.5969], ["Ga", 0.1654, 0.6647, 0.5545], ["Ga", 0.3343, 0.9991, 0.5549], ["Ga", 0.1668, 0.1677, 0.5542], ["Ga", 0.3326, 0.4995, 0.5549], ["Ga", 0.4998, 0.834, 0.555], ["Ga", 0.4998, 0.333, 0.5539], ["Ga", 0.667, 0.6657, 0.5542], ["Ga", 0.834, 0.9998, 0.5536], ["Ga", 0.6663, 0.1654, 0.5549], ["Ga", 0.835, 0.5006, 0.5547], ["Ga", 0.0004, 0.8325, 0.5544], ["Ga", 0.0013, 0.3344, 0.5548], ["N", 0.0, 0.5, 0.5404], ["N", 0.1667, 0.8333, 0.5404], ["N", 0.0, 0.0, 0.5404], ["N", 0.1667, 0.3333, 0.5404], ["N", 0.3333, 0.6667, 0.5404], ["N", 0.3333, 0.1667, 0.5404], ["N", 0.5, 0.5, 0.5404], ["N", 0.6667, 0.8333, 0.5404], ["N", 0.5, 0.0, 0.5404], ["N", 0.6667, 0.3333, 0.5404], ["N", 0.8333, 0.6667, 0.5404], ["N", 0.8333, 0.1667, 0.5404], ["Ga", 0.0, 0.5, 0.4978], ["Ga", 0.1667, 0.8333, 0.4978], ["Ga", 0.0, 0.0, 0.4978], ["Ga", 0.1667, 0.3333, 0.4978], ["Ga", 0.3333, 0.6667, 0.4978], ["Ga", 0.3333, 0.1667, 0.4978], ["Ga", 0.5, 0.5, 0.4978], ["Ga", 0.6667, 0.8333, 0.4978], ["Ga", 0.5, 0.0, 0.4978], ["Ga", 0.6667, 0.3333, 0.4978], ["Ga", 0.8333, 0.6667, 0.4978], ["Ga", 0.8333, 0.1667, 0.4978], ["N", 0.1667, 0.6667, 0.4839], ["N", 0.3333, 1.0, 0.4839], ["N", 0.1667, 0.1667, 0.4839], ["N", 0.3333, 0.5, 0.4839], ["N", 0.5, 0.8333, 0.4839], ["N", 0.5, 0.3333, 0.4839], ["N", 0.6667, 0.6667, 0.4839], ["N", 0.8333, 1.0, 0.4839], ["N", 0.6667, 0.1667, 0.4839], ["N", 0.8333, 0.5, 0.4839], ["N", 0.0, 0.8333, 0.4839], ["N", 1.0, 0.3333, 0.4839], ["Ga", 0.1667, 0.6667, 0.4412], ["Ga", 0.3333, 1.0, 0.4412], ["Ga", 0.1667, 0.1667, 0.4412], ["Ga", 0.3333, 0.5, 0.4412], ["Ga", 0.5, 0.8333, 0.4412], ["Ga", 0.5, 0.3333, 0.4412], ["Ga", 0.6667, 0.6667, 0.4412], ["Ga", 0.8333, 1.0, 0.4412], ["Ga", 0.6667, 0.1667, 0.4412], ["Ga", 0.8333, 0.5, 0.4412], ["Ga", 0.0, 0.8333, 0.4412], ["Ga", 1.0, 0.3333, 0.4412], ["N", 0.0, 0.5, 0.4273], ["N", 0.1667, 0.8333, 0.4273], ["N", 0.0, 0.0, 0.4273], ["N", 0.1667, 0.3333, 0.4273], ["N", 0.3333, 0.6667, 0.4273], ["N", 0.3333, 0.1667, 0.4273], ["N", 0.5, 0.5, 0.4273], ["N", 0.6667, 0.8333, 0.4273], ["N", 0.5, 0.0, 0.4273], ["N", 0.6667, 0.3333, 0.4273], ["N", 0.8333, 0.6667, 0.4273], ["N", 0.8333, 0.1667, 0.4273], ["Ga", 0.0, 0.5, 0.3847], ["Ga", 0.1667, 0.8333, 0.3847], ["Ga", 0.0, 0.0, 0.3847], ["Ga", 0.1667, 0.3333, 0.3847], ["Ga", 0.3333, 0.6667, 0.3847], ["Ga", 0.3333, 0.1667, 0.3847], ["Ga", 0.5, 0.5, 0.3847], ["Ga", 0.6667, 0.8333, 0.3847], ["Ga", 0.5, 0.0, 0.3847], ["Ga", 0.6667, 0.3333, 0.3847], ["Ga", 0.8333, 0.6667, 0.3847], ["Ga", 0.8333, 0.1667, 0.3847], ["N", 0.1667, 0.6667, 0.3708], ["N", 0.3333, 1.0, 0.3708], ["N", 0.1667, 0.1667, 0.3708], ["N", 0.3333, 0.5, 0.3708], ["N", 0.5, 0.8333, 0.3708], ["N", 0.5, 0.3333, 0.3708], ["N", 0.6667, 0.6667, 0.3708], ["N", 0.8333, 1.0, 0.3708], ["N", 0.6667, 0.1667, 0.3708], ["N", 0.8333, 0.5, 0.3708], ["N", 0.0, 0.8333, 0.3708], ["N", 1.0, 0.3333, 0.3708], ["H", 0.3333, 1.0, 0.3486], ["H", 0.1667, 0.1667, 0.3486], ["H", 0.3333, 0.5, 0.3486], ["H", 0.5, 0.8333, 0.3486], ["H", 0.6667, 0.6667, 0.3486], ["H", 0.6667, 0.1667, 0.3486], ["H", 0.8333, 0.5, 0.3486], ["H", 0.0, 0.8333, 0.3486], ["H", 1.0, 0.3333, 0.3486], ["Ga", 0.992, 0.5037, 0.9993], ["Ga", 0.1686, 0.8346, 0.999], ["Ga", 0.0027, 0.0064, 0.001], ["Ga", 0.1627, 0.3388, 0.002], ["Ga", 0.3294, 0.6669, 0.0017], ["Ga", 0.332, 0.1684, 0.0036], ["Ga", 0.4964, 0.4994, 0.0009], ["Ga", 0.6657, 0.8328, 0.9984], ["Ga", 0.5032, 0.0021, 0.0006], ["Ga", 0.6618, 0.3374, 0.0023], ["Ga", 0.8344, 0.6735, 0.9992], ["Ga", 0.8346, 0.1716, 0.9959], ["N", 0.1636, 0.6682, 0.0144], ["N", 0.3347, 0.0002, 0.0142], ["N", 0.1666, 0.1732, 0.0153], ["N", 0.332, 0.5029, 0.0146], ["N", 0.5001, 0.8323, 0.0138], ["N", 0.4956, 0.3351, 0.0161], ["N", 0.6659, 0.6671, 0.0133], ["N", 0.8318, 0.0017, 0.0124], ["N", 0.6683, 0.1702, 0.0131], ["N", 0.8295, 0.5063, 0.0143], ["N", 0.0031, 0.8386, 0.0136], ["N", 0.9936, 0.3367, 0.0143], ["Ga", 0.1658, 0.6667, 0.0566], ["Ga", 0.3334, 0.999, 0.0567], ["Ga", 0.1664, 0.1677, 0.0573], ["Ga", 0.3332, 0.5003, 0.057], ["Ga", 0.5005, 0.833, 0.0565], ["Ga", 0.4998, 0.334, 0.0577], ["Ga", 0.6672, 0.667, 0.0561], ["Ga", 0.8328, 0.0007, 0.0556], ["Ga", 0.668, 0.167, 0.056], ["Ga", 0.8337, 0.5015, 0.0566], ["Ga", 0.0007, 0.8339, 0.0563], ["Ga", 0.9979, 0.3334, 0.0563], ["N", 0.0, 0.5, 0.0705], ["N", 0.1667, 0.8333, 0.0705], ["N", 0.0, 0.0, 0.0705], ["N", 0.1667, 0.3333, 0.0705], ["N", 0.3333, 0.6667, 0.0705], ["N", 0.3333, 0.1667, 0.0705], ["N", 0.5, 0.5, 0.0705], ["N", 0.6667, 0.8333, 0.0705], ["N", 0.5, 0.0, 0.0705], ["N", 0.6667, 0.3333, 0.0705], ["N", 0.8333, 0.6667, 0.0705], ["N", 0.8333, 0.1667, 0.0705], ["Ga", 0.0, 0.5, 0.1131], ["Ga", 0.1667, 0.8333, 0.1131], ["Ga", 0.0, 0.0, 0.1131], ["Ga", 0.1667, 0.3333, 0.1131], ["Ga", 0.3333, 0.6667, 0.1131], ["Ga", 0.3333, 0.1667, 0.1131], ["Ga", 0.5, 0.5, 0.1131], ["Ga", 0.6667, 0.8333, 0.1131], ["Ga", 0.5, 0.0, 0.1131], ["Ga", 0.6667, 0.3333, 0.1131], ["Ga", 0.8333, 0.6667, 0.1131], ["Ga", 0.8333, 0.1667, 0.1131], ["N", 0.1667, 0.6667, 0.127], ["N", 0.3333, 1.0, 0.127], ["N", 0.1667, 0.1667, 0.127], ["N", 0.3333, 0.5, 0.127], ["N", 0.5, 0.8333, 0.127], ["N", 0.5, 0.3333, 0.127], ["N", 0.6667, 0.6667, 0.127], ["N", 0.8333, 1.0, 0.127], ["N", 0.6667, 0.1667, 0.127], ["N", 0.8333, 0.5, 0.127], ["N", 0.0, 0.8333, 0.127], ["N", 1.0, 0.3333, 0.127], ["Ga", 0.1667, 0.6667, 0.1696], ["Ga", 0.3333, 1.0, 0.1696], ["Ga", 0.1667, 0.1667, 0.1696], ["Ga", 0.3333, 0.5, 0.1696], ["Ga", 0.5, 0.8333, 0.1696], ["Ga", 0.5, 0.3333, 0.1696], ["Ga", 0.6667, 0.6667, 0.1696], ["Ga", 0.8333, 1.0, 0.1696], ["Ga", 0.6667, 0.1667, 0.1696], ["Ga", 0.8333, 0.5, 0.1696], ["Ga", 0.0, 0.8333, 0.1696], ["Ga", 1.0, 0.3333, 0.1696], ["N", 0.0, 0.5, 0.1836], ["N", 0.1667, 0.8333, 0.1836], ["N", 0.0, 0.0, 0.1836], ["N", 0.1667, 0.3333, 0.1836], ["N", 0.3333, 0.6667, 0.1836], ["N", 0.3333, 0.1667, 0.1836], ["N", 0.5, 0.5, 0.1836], ["N", 0.6667, 0.8333, 0.1836], ["N", 0.5, 0.0, 0.1836], ["N", 0.6667, 0.3333, 0.1836], ["N", 0.8333, 0.6667, 0.1836], ["N", 0.8333, 0.1667, 0.1836], ["Ga", 0.0, 0.5, 0.2262], ["Ga", 0.1667, 0.8333, 0.2262], ["Ga", 0.0, 0.0, 0.2262], ["Ga", 0.1667, 0.3333, 0.2262], ["Ga", 0.3333, 0.6667, 0.2262], ["Ga", 0.3333, 0.1667, 0.2262], ["Ga", 0.5, 0.5, 0.2262], ["Ga", 0.6667, 0.8333, 0.2262], ["Ga", 0.5, 0.0, 0.2262], ["Ga", 0.6667, 0.3333, 0.2262], ["Ga", 0.8333, 0.6667, 0.2262], ["Ga", 0.8333, 0.1667, 0.2262], ["N", 0.1667, 0.6667, 0.2401], ["N", 0.3333, 1.0, 0.2401], ["N", 0.1667, 0.1667, 0.2401], ["N", 0.3333, 0.5, 0.2401], ["N", 0.5, 0.8333, 0.2401], ["N", 0.5, 0.3333, 0.2401], ["N", 0.6667, 0.6667, 0.2401], ["N", 0.8333, 1.0, 0.2401], ["N", 0.6667, 0.1667, 0.2401], ["N", 0.8333, 0.5, 0.2401], ["N", 0.0, 0.8333, 0.2401], ["N", 1.0, 0.3333, 0.2401], ["H", 0.3333, 1.0, 0.2623], ["H", 0.1667, 0.1667, 0.2623], ["H", 0.3333, 0.5, 0.2623], ["H", 0.5, 0.8333, 0.2623], ["H", 0.6667, 0.6667, 0.2623], ["H", 0.6667, 0.1667, 0.2623], ["H", 0.8333, 0.5, 0.2623], ["H", 0.0, 0.8333, 0.2623], ["H", 1.0, 0.3333, 0.2623], ["O", 0.2369, 0.2048, 0.862], ["N", 0.6854, 0.5642, 0.8575], ["O", 0.6634, 0.1839, 0.7023], ["O", 0.2013, 0.0382, 0.9099], ["Mg", 0.8697, 0.6693, 0.7953], ["Mg", 0.7903, 0.3537, 0.94], ["N", 0.171, 0.3223, 0.6547], ["O", 0.639, 0.3502, 0.9633], ["O", 0.443, 0.296, 0.9102], ["O", 0.6771, 0.6869, 0.7985], ["N", 0.664, 0.3326, 0.6493], ["Al", 0.6232, 0.8174, 0.7933], ["Al", 0.6766, 0.664, 0.756], ["O", 0.8711, 0.7191, 0.9582], ["Mg", 0.1205, 0.4804, 0.7343], ["Al", 0.004, 0.1248, 0.7188], ["O", 0.099, 0.1639, 0.813], ["Al", 0.1992, 0.9279, 0.7942], ["Mg", 0.9285, 0.9693, 0.8153], ["Mg", 0.3473, 0.5192, 0.6702], ["N", 0.8393, 0.1685, 0.9539], ["N", 0.2448, 0.6598, 0.8591], ["O", 0.1357, 0.5172, 0.9097], ["N", 0.0642, 0.7154, 0.7038], ["Mg", 0.5019, 0.6332, 0.9371], ["Al", 0.5844, 0.275, 0.8956], ["Mg", 0.0506, 0.9121, 0.8833], ["Al", 0.2909, 0.6992, 0.7851], ["N", 0.5194, 0.5113, 0.7448], ["O", 0.4688, 0.9615, 0.8529], ["O", 0.9117, 0.1669, 0.87], ["O", 0.3373, 0.06, 0.8177], ["Al", 0.7521, 0.4393, 0.8461], ["Al", 0.0054, 0.6886, 0.9427], ["O", 0.4564, 0.7669, 0.8005], ["O", 0.1583, 0.7977, 0.65], ["O", 0.8391, 0.6795, 0.6519], ["Mg", 0.9961, 0.8974, 0.7548], ["O", 0.1373, 0.824, 0.8602], ["Mg", 0.8241, 0.4993, 0.6659], ["Al", 0.0613, 0.3758, 0.6756], ["Al", 0.348, 0.8348, 0.944], ["N", 0.2706, 0.6958, 0.7461], ["O", 0.1329, 0.3512, 0.9624], ["O", 0.5389, 0.9028, 0.71], ["O", 0.2127, 0.3693, 0.7628], ["O", 0.1964, 0.5389, 0.8036], ["O", 0.6923, 0.8411, 0.65], ["O", 0.1234, 0.2387, 0.9123], ["Al", 0.7611, 0.1331, 0.7894], ["O", 0.6425, 0.3242, 0.7505], ["Al", 0.8412, 0.9911, 0.6652], ["Al", 0.0653, 0.6458, 0.8702], ["Mg", 0.6593, 0.6506, 0.6712], ["N", 0.9287, 0.4791, 0.856], ["O", 0.894, 0.9266, 0.9111], ["Al", 0.0173, 0.1819, 0.9433], ["N", 0.1815, 0.8458, 0.956], ["O", 0.6309, 0.178, 0.8027], ["Al", 0.6621, 0.0622, 0.9359], ["O", 0.6806, 0.6603, 0.9118], ["Mg", 0.3028, 0.2171, 0.8224], ["Al", 0.5838, 0.4119, 0.7244], ["Al", 0.2154, 0.8143, 0.7296], ["O", 0.9349, 0.2683, 0.7924], ["O", 0.1944, 0.5348, 0.6938], ["Mg", 0.7102, 0.1938, 0.6615], ["Al", 0.508, 0.1124, 0.8322], ["Al", 0.0696, 0.187, 0.8522], ["O", 0.4721, 0.4728, 0.961], ["Mg", 0.0085, 0.3642, 0.8808], ["O", 0.0057, 0.001, 0.6518], ["O", 0.1803, 0.9119, 0.756], ["O", 0.7569, 0.9826, 0.8039], ["Al", 0.6129, 0.3312, 0.7879], ["Al", 0.7598, 0.2748, 0.7331], ["Mg", 0.4429, 0.6905, 0.7285], ["Al", 0.258, 0.2125, 0.899], ["O", 0.047, 0.046, 0.9611], ["O", 0.4205, 0.5763, 0.8983], ["Al", 0.4811, 0.3262, 0.9485], ["O", 0.8446, 0.1405, 0.6498], ["O", 0.0166, 0.8704, 0.7999], ["Al", 0.188, 0.0177, 0.9468], ["Al", 0.7762, 0.5928, 0.8936], ["Mg", 0.4892, 0.3157, 0.6626], ["Al", 0.5725, 0.5341, 0.8224], ["O", 0.3368, 0.1675, 0.9628], ["O", 0.3411, 0.9911, 0.7113], ["O", 0.9995, 0.083, 0.7565], ["N", 0.4756, 0.37, 0.8018], ["N", 0.9859, 0.5225, 0.9578], ["Mg", 0.5144, 0.8136, 0.6692], ["Al", 0.7022, 0.9624, 0.7282], ["Al", 0.5685, 0.6387, 0.8741], ["O", 0.3107, 0.1573, 0.6492], ["Al", 0.303, 0.6394, 0.8946], ["O", 0.7362, 0.43, 0.9058], ["Mg", 0.0203, 0.8217, 0.671], ["O", 0.0101, 0.2815, 0.7096], ["O", 0.9119, 0.4433, 0.7342], ["Al", 0.8237, 0.984, 0.8816], ["O", 0.6154, 0.1757, 0.9198], ["N", 0.8513, 0.6911, 0.7522], ["N", 0.4006, 0.8153, 0.9089], ["O", 0.6417, 0.8242, 0.8673], ["O", 0.662, 0.8021, 0.9583], ["O", 0.4512, 0.279, 0.7035], ["Al", 0.0697, 0.2316, 0.7801], ["Al", 0.54, 0.9004, 0.8822], ["Al", 0.311, 0.1344, 0.7217], ["O", 0.5074, 0.9695, 0.9607], ["O", 0.9555, 0.9802, 0.8566], ["O", 0.5964, 0.2613, 0.8568], ["O", 0.1344, 0.3756, 0.8487], ["N", 0.9993, 0.4834, 0.6549], ["O", 0.4494, 0.5634, 0.8414], ["O", 0.524, 0.0018, 0.6569], ["Al", 0.2869, 0.8303, 0.8437], ["O", 0.6462, 0.8142, 0.7535], ["Al", 0.1497, 0.6509, 0.6713], ["O", 0.6918, 0.0, 0.9035], ["Al", 0.7918, 0.7992, 0.9361], ["O", 0.5102, 0.6602, 0.6921], ["Mg", 0.011, 0.4229, 0.8204], ["Al", 0.3768, 0.3714, 0.7658], ["Al", 0.278, 0.5397, 0.8366], ["Al", 0.9003, 0.599, 0.7252], ["O", 0.7374, 0.1153, 0.751], ["O", 0.499, 0.4927, 0.6498], ["Al", 0.1679, 0.1604, 0.6645], ["O", 0.7376, 0.5189, 0.703], ["O", 0.3253, 0.198, 0.7565], ["O", 0.1536, 0.1152, 0.7029], ["O", 0.2349, 0.7994, 0.8063], ["Al", 0.1371, 0.5027, 0.9475], ["O", 0.9657, 0.6891, 0.9034], ["O", 0.3285, 0.6806, 0.6507], ["N", 0.8416, 0.9799, 0.7043], ["O", 0.3048, 0.6566, 0.9601], ["Al", 0.5018, 0.0298, 0.696], ["O", 0.7602, 0.4671, 0.8073]]}, "definitions": "The barrier for holes is the channel's valence edge less the insulator's, and that for electrons is the insulator's conduction edge less the channel's. By our own rule, the glass's valence edge passes over one filled level for every 20 anions, which in oxides usually puts it 0.2 to 0.7 eV under the highest, and with nitrogen can put it further. Its conduction edge passes over up to as many empty levels that are spread over fewer than ten atoms.", "run_times": ["r²SCAN and HSE06 on the channel's crystal (4 atoms): 11 s on 16 vCPUs (Intel Xeon).", "melt, quench and vibrations of the glass with PET-MAD, 6 runs (127 atoms): 2,707 to 2,852 s each on 4 vCPUs (AMD EPYC).", "r²SCAN relaxation of the glass in the DFT code, 6 runs (127 atoms): 159 to 229 s each on 16 vCPUs (AMD EPYC, Intel Xeon).", "levels of the glass in the DFT code, once with HSE06 and twice with dielectric-dependent PBE0, 6 runs (127 atoms): 179 to 374 s each on 16 vCPUs (AMD EPYC).", "melt and quench of the insulator on the channel with PET-MAD, 10 runs (310 atoms): 842 to 1,916 s each on 16 vCPUs (AMD EPYC, Intel Xeon).", "r²SCAN relaxation of the stack in the DFT code, 10 runs (400 atoms): 292 to 769 s each on 16 vCPUs (AMD EPYC, Intel Xeon)."]}